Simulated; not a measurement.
{"subject": "Diffusion of Zn in place of Al, with one Al vacancy, along the Σ3 (112)[1-10] symmetric tilt boundary of RhAl (CsCl type)", "series": ["Vacancies, alone or with a guest, diffusing along the Σ3 (112)[1-10] symmetric tilt boundary of RhAl (CsCl type), in which the moving element changes", "Diffusion of Zn in place of Al, with one Al vacancy, along grain boundaries of RhAl (CsCl type), in which the boundary changes"], "method": "Plane-wave PAW r²SCAN, at a cutoff of 450 eV, with no spin–orbit coupling, zero-point energy, tunnelling or entropy. The periodic cell has 192 sites and one defect, 9.9 Å from its images. Its size is fixed, as are the atoms at its second boundary, 14.8 Å away. The perfect crystal's cell has 128 sites, and meshes that are about as dense. The perfect crystal's lowest form was also relaxed in r²SCAN in a cell of 432 sites. That changes its lowest energy by -0.10 eV in r²SCAN, and the segregation energies count from there. PBEsol and RPBE take r²SCAN's change. The perfect crystal's barriers are still the smaller cell's. A learned potential proposed the defect's forms and the hops between them, some of several atoms at once, within about 4.5 Å of the boundary. An optimiser of ours then relaxed on r²SCAN's forces the forms that might be lowest, and the forms and saddles of the lowest routes, aiming at 0.03 eV/Å, on 4 k-points and with a Gaussian smearing of 0.25 eV. Those runs had no spin. It passed by those of the host's hops that the potential, corrected by the case's DFT results, put about 0.3 eV or more under their route's top. Hops in which atoms pass from site to site in a ring round the cell, or that take an antisite about half its width from the rest of the defect, were left out. Each relaxed hop was traced from end to end, in steps that move no atom by more than about 1 Å, so a short one may have no points but its ends and its top. No frequencies were calculated. Each energy is a single point on 22 k-points, with a search for lower electronic states, extrapolated from a smearing of 0.15 eV. There the program solves a few k-points and interpolates to the rest, and the search's trials take a coarser mesh. The other methods are such single points on r²SCAN's deciding structures, on 22 k-points, scaled to their own volume of RhAl: PBEsol (360 eV, lengths × 0.9977) and RPBE (360 eV, lengths × 1.0142). Lengths, charges and moments are r²SCAN's. A route is a chain of hops that carries Zn on without end, at least partly along the named direction, and its migration barrier is its highest point over that defect's lowest form. A guest and its vacancy or extra atom travel together, within about half the cell's width, so routes on which they part are left out. Of the host's atoms only Al was sent from site to site, so forms and routes with antisites weren't sought, though any that turned up count. They could raise or lower the barrier. Each migration barrier counts from the lowest state in its own cell, so where the boundary binds the mover it can have a higher one than the crystal and still carry more.", "known_errors": "In random cases without a gap, a second search, twice as hard and on another potential, changed the easiest direction's value by 0.03 eV on average (2% of the mean value), and by over 0.1 eV in 4 of 32, and the other direction's by 0.02 eV on average (1% of the mean value), and by over 0.1 eV in 3 of 32. In tests, mostly of metals' grain boundaries, a new search in a cell of about twice the area changed the easiest direction's value by 0.15 eV on average (8% of the mean value), and by over 0.1 eV in 7 of 12, and the other direction's by 0.13 eV on average (6% of the mean value), and by over 0.1 eV in 3 of 11. One ordered boundary or interface at 0 K isn't a real one, which is more disordered and has many routes. ", "lab_check": "Too few measurements could be compared to pass or fail our migration barriers in conducting compounds. The mean error of r²SCAN was 1.56 eV for 3 loosely measured activation energies of guests in films of TiN (205% of their size, with all of ours too high). Such measurements disagree widely, and a film may have open gaps between its grains.", "clean_boundary": {"method": "r²SCAN", "crystal": "CsCl type", "sigma": 3, "disorientation_deg": 60.0, "energy_J_m2": 0.646, "excess_volume_A": 0.18, "work_of_separation_J_m2": 3.93, "roomiest_hole_radius_A": 1.9, "roomiest_hole_radius_in_the_bulk_A": 1.67, "repeat_in_coincidence_cells": 1, "found_by": "A search of 1,212 trials on interatomic potentials, ranked by the learned PET-MAD, varied the grains' slide, the boundary's number of atoms and its repeat, at the crystal's composition. r²SCAN relaxed the lowest candidates, and this is the lowest of those that ended soundly, or the simplest that ties with it."}, "in_the_perfect_crystal": [{"defect": "Zn in place of Al, with one Al vacancy", "searched": {"PET-MAD": {"starts": 20, "forms": 5, "paths": 4}, "r²SCAN": {"forms": 5, "paths": 2, "further_tops_looked_at": 2}}, "forms": [{"form": "A", "Zn": {"neighbours_A": {"Rh": [2.6, 2.6, 2.6, 2.6, 2.6, 2.6, 2.6, 2.6], "Al": [2.96, 2.96, 2.96, 2.96, 2.98, 2.98]}, "next_atom_beyond_those_A": 4.21, "Voronoi_volume_A3": 13.4, "from_the_nearest_Al_site_A": 0.0, "Bader_charge_e": 0.45}, "emptiest_Al_site_before_it_was_emptied": {"neighbours_A": {"Rh": [2.58, 2.58, 2.58, 2.58, 2.58, 2.58, 2.58, 2.58], "Al": [2.98, 2.98, 2.98, 2.98, 2.98, 2.98]}, "next_atom_beyond_those_A": 4.21, "Voronoi_volume_A3": 13.2}, "nearest_atom_to_that_site_now_A": 2.58, "Zn_to_that_A": 6.66, "over_the_lowest_form_eV": {"r²SCAN": 0.0}}, {"form": "B", "Zn": {"neighbours_A": {"Rh": [2.59, 2.59, 2.59, 2.59, 2.59, 2.59, 2.59, 2.59], "Al": [2.96, 2.96, 2.96, 2.96, 3.02, 3.02]}, "next_atom_beyond_those_A": 4.2, "Voronoi_volume_A3": 13.4, "from_the_nearest_Al_site_A": 0.0, "Bader_charge_e": 0.45}, "emptiest_Al_site_before_it_was_emptied": {"neighbours_A": {"Rh": [2.58, 2.58, 2.58, 2.58, 2.58, 2.58, 2.58, 2.58], "Al": [2.98, 2.98, 2.98, 2.98, 2.98, 2.98]}, "next_atom_beyond_those_A": 4.21, "Voronoi_volume_A3": 13.2}, "nearest_atom_to_that_site_now_A": 2.58, "Zn_to_that_A": 5.96, "over_the_lowest_form_eV": {"r²SCAN": 0.03}}, {"form": "C", "Zn": {"neighbours_A": {"Rh": [2.59, 2.59, 2.6, 2.6, 2.6, 2.61, 2.61, 2.61], "Al": [2.94, 2.94, 2.95, 2.96, 2.97, 2.97]}, "next_atom_beyond_those_A": 4.19, "Voronoi_volume_A3": 13.4, "from_the_nearest_Al_site_A": 0.01, "Bader_charge_e": 0.45}, "emptiest_Al_site_before_it_was_emptied": {"neighbours_A": {"Rh": [2.58, 2.58, 2.58, 2.58, 2.58, 2.58, 2.58, 2.58], "Al": [2.98, 2.98, 2.98, 2.98, 2.98, 2.98]}, "next_atom_beyond_those_A": 4.21, "Voronoi_volume_A3": 13.2}, "nearest_atom_to_that_site_now_A": 2.58, "Zn_to_that_A": 4.2, "over_the_lowest_form_eV": {"r²SCAN": 0.03}}, {"form": "D", "Zn": {"neighbours_A": {"Rh": [2.57, 2.6, 2.6, 2.6, 2.61, 2.61, 2.61, 2.62], "Al": [2.95, 2.95, 2.95, 2.98, 2.98, 2.98]}, "next_atom_beyond_those_A": 4.19, "Voronoi_volume_A3": 13.4, "from_the_nearest_Al_site_A": 0.02, "Bader_charge_e": 0.46}, "emptiest_Al_site_before_it_was_emptied": {"neighbours_A": {"Rh": [2.58, 2.58, 2.58, 2.58, 2.58, 2.58, 2.58, 2.58], "Al": [2.98, 2.98, 2.98, 2.98, 2.98, 2.98]}, "next_atom_beyond_those_A": 4.21, "Voronoi_volume_A3": 13.2}, "nearest_atom_to_that_site_now_A": 2.56, "Zn_to_that_A": 5.14, "over_the_lowest_form_eV": {"r²SCAN": 0.05}}, {"form": "E", "Zn": {"neighbours_A": {"Rh": [2.57, 2.57, 2.57, 2.57, 2.63, 2.63, 2.63, 2.63], "Al": [2.95, 2.95, 2.95, 2.95, 3.02]}, "next_atom_beyond_those_A": 4.13, "Voronoi_volume_A3": 13.7, "from_the_nearest_Al_site_A": 0.06, "Bader_charge_e": 0.42}, "emptiest_Al_site_before_it_was_emptied": {"neighbours_A": {"Rh": [2.58, 2.58, 2.58, 2.58, 2.58, 2.58, 2.58, 2.58], "Al": [2.98, 2.98, 2.98, 2.98, 2.98, 2.98]}, "next_atom_beyond_those_A": 4.21, "Voronoi_volume_A3": 13.2}, "nearest_atom_to_that_site_now_A": 2.59, "Zn_to_that_A": 2.92, "over_the_lowest_form_eV": {"r²SCAN": 0.1}}], "main_hops": [{"hop": 1, "between_forms": ["E", "E"], "atoms_that_move_A": [["Zn", 2.87]], "Zn_at_the_top": {"neighbours_A": {"Rh": [2.32, 2.32, 2.32, 2.32]}, "next_atom_beyond_those_A": 3.29, "Voronoi_volume_A3": 17.3, "Bader_charge_e": 0.47}, "top_over_its_two_ends_eV": {"r²SCAN": [1.93, 1.93]}, "top_over_the_lowest_form_eV": {"r²SCAN": 2.02}}, {"hop": 2, "between_forms": ["C", "E"], "atoms_that_move_A": [["Al", 2.86]], "Al_at_the_top": {"neighbours_A": {"Rh": [2.28, 2.28, 2.29, 2.29]}, "next_atom_beyond_those_A": 3.27, "Voronoi_volume_A3": 16.9, "Bader_charge_e": 2.04}, "top_over_its_two_ends_eV": {"r²SCAN": [2.21, 2.15]}, "top_over_the_lowest_form_eV": {"r²SCAN": 2.24}}], "lowest_route_in_any_direction": {"hops_in_a_repeat": 5, "repeat_A": 2.98, "highest_hop": 2, "migration_barrier_eV": {"r²SCAN": 2.24, "PBEsol": 2.18, "RPBE": 1.97}}}], "at_the_boundary": [{"defect": "Zn in place of Al, with one Al vacancy", "searched": {"PET-MAD": {"starts": 76, "forms": 52, "paths": 113}, "r²SCAN": {"forms": 18, "paths": 10, "further_tops_looked_at": 8}}, "forms": [{"form": "A", "Zn": {"height_A": 1.27, "neighbours_A": {"Al": [2.58, 2.93, 2.93, 2.99, 3.0, 3.0], "Rh": [2.6, 2.61, 2.61, 2.63, 2.64, 2.66, 2.66]}, "next_atom_beyond_those_A": 3.64, "Voronoi_volume_A3": 13.9, "from_the_nearest_Al_site_A": 0.07, "Bader_charge_e": 0.29}, "emptiest_Al_site_before_it_was_emptied": {"height_A": 1.34, "neighbours_A": {"Rh": [2.56, 2.56, 2.56, 2.57, 2.6, 2.64, 2.64], "Al": [2.68, 2.93, 2.93, 2.96, 3.03, 3.03]}, "next_atom_beyond_those_A": 3.73, "Voronoi_volume_A3": 13.7}, "nearest_atom_to_that_site_now_A": 2.33, "Zn_to_that_A": 5.78, "over_the_lowest_form_eV": {"r²SCAN": 0.0}}, {"form": "B", "Zn": {"height_A": 1.28, "neighbours_A": {"Al": [2.59, 2.94, 2.95, 2.96, 3.0, 3.01], "Rh": [2.59, 2.59, 2.6, 2.61, 2.62, 2.63, 2.65]}, "next_atom_beyond_those_A": 3.68, "Voronoi_volume_A3": 13.8, "from_the_nearest_Al_site_A": 0.06, "Bader_charge_e": 0.3}, "emptiest_Al_site_before_it_was_emptied": {"height_A": 1.34, "neighbours_A": {"Rh": [2.56, 2.56, 2.56, 2.57, 2.6, 2.64, 2.64], "Al": [2.68, 2.93, 2.93, 2.96, 3.03, 3.03]}, "next_atom_beyond_those_A": 3.73, "Voronoi_volume_A3": 13.7}, "nearest_atom_to_that_site_now_A": 2.33, "Zn_to_that_A": 4.98, "over_the_lowest_form_eV": {"r²SCAN": 0.06}}, {"form": "C", "Zn": {"height_A": 0.89, "neighbours_A": {"Rh": [2.58, 2.58, 2.62, 2.65, 2.77, 2.77, 2.97], "Al": [2.84, 2.85, 3.11, 3.11]}, "next_atom_beyond_those_A": 3.28, "Voronoi_volume_A3": 16.7, "from_the_nearest_Al_site_A": 0.45, "Bader_charge_e": 0.42}, "emptiest_Al_site_before_it_was_emptied": {"height_A": 1.34, "neighbours_A": {"Rh": [2.56, 2.56, 2.56, 2.57, 2.6, 2.64, 2.64], "Al": [2.68, 2.93, 2.93, 2.96, 3.03, 3.03]}, "next_atom_beyond_those_A": 3.73, "Voronoi_volume_A3": 13.7}, "nearest_atom_to_that_site_now_A": 2.23, "Zn_to_that_A": 2.23, "over_the_lowest_form_eV": {"r²SCAN": 0.08}}, {"form": "D", "Zn": {"height_A": 0.04, "neighbours_A": {"Rh": [2.62, 2.63, 2.64, 2.67, 2.68, 2.68, 2.69, 2.7], "Al": [2.85, 2.97, 3.01, 3.02, 3.05]}, "next_atom_beyond_those_A": 4.11, "Voronoi_volume_A3": 14.6, "from_the_nearest_Al_site_A": 0.05, "Bader_charge_e": 0.4}, "emptiest_Al_site_before_it_was_emptied": {"height_A": 1.34, "neighbours_A": {"Rh": [2.56, 2.56, 2.56, 2.57, 2.6, 2.64, 2.64], "Al": [2.68, 2.93, 2.93, 2.96, 3.03, 3.03]}, "next_atom_beyond_those_A": 3.73, "Voronoi_volume_A3": 13.7}, "nearest_atom_to_that_site_now_A": 2.3, "Zn_to_that_A": 3.0, "over_the_lowest_form_eV": {"r²SCAN": 0.26}}, {"form": "E", "Zn": {"height_A": 2.47, "neighbours_A": {"Rh": [2.55, 2.56, 2.59, 2.61, 2.63, 2.63, 2.63, 2.64], "Al": [2.92, 2.92, 2.98, 2.99, 2.99, 3.06]}, "next_atom_beyond_those_A": 4.2, "Voronoi_volume_A3": 13.5, "from_the_nearest_Al_site_A": 0.03, "Bader_charge_e": 0.45}, "emptiest_Al_site_before_it_was_emptied": {"height_A": 2.48, "neighbours_A": {"Rh": [2.53, 2.53, 2.57, 2.59, 2.62, 2.62, 2.62, 2.62], "Al": [2.93, 2.93, 2.99, 2.99, 3.01, 3.03]}, "next_atom_beyond_those_A": 4.21, "Voronoi_volume_A3": 13.3}, "nearest_atom_to_that_site_now_A": 2.51, "Zn_to_that_A": 4.95, "over_the_lowest_form_eV": {"r²SCAN": 0.53}}, {"form": "F", "Zn": {"height_A": 2.51, "neighbours_A": {"Rh": [2.55, 2.59, 2.59, 2.6, 2.6, 2.62, 2.66, 2.67], "Al": [2.89, 2.97, 2.97, 2.98, 3.0]}, "next_atom_beyond_those_A": 4.14, "Voronoi_volume_A3": 13.8, "from_the_nearest_Al_site_A": 0.05, "Bader_charge_e": 0.41}, "emptiest_Al_site_before_it_was_emptied": {"height_A": 3.73, "neighbours_A": {"Rh": [2.5, 2.57, 2.59, 2.59, 2.59, 2.59, 2.59, 2.59], "Al": [2.96, 2.97, 2.97, 2.99, 2.99, 3.0]}, "next_atom_beyond_those_A": 4.16, "Voronoi_volume_A3": 13.2}, "nearest_atom_to_that_site_now_A": 2.51, "Zn_to_that_A": 2.94, "over_the_lowest_form_eV": {"r²SCAN": 0.59}}, {"form": "G", "Zn": {"height_A": 0.02, "neighbours_A": {"Rh": [2.61, 2.61, 2.65, 2.68, 2.68, 2.68, 2.7, 2.7], "Al": [2.99, 2.99, 3.01, 3.01, 3.01, 3.04]}, "next_atom_beyond_those_A": 4.19, "Voronoi_volume_A3": 14.4, "from_the_nearest_Al_site_A": 0.02, "Bader_charge_e": 0.44}, "emptiest_Al_site_before_it_was_emptied": {"height_A": 2.48, "neighbours_A": {"Rh": [2.53, 2.53, 2.57, 2.59, 2.62, 2.62, 2.62, 2.62], "Al": [2.93, 2.93, 2.99, 2.99, 3.01, 3.03]}, "next_atom_beyond_those_A": 4.21, "Voronoi_volume_A3": 13.3}, "nearest_atom_to_that_site_now_A": 2.52, "Zn_to_that_A": 4.2, "over_the_lowest_form_eV": {"r²SCAN": 0.59}}, {"form": "H", "Zn": {"height_A": 3.72, "neighbours_A": {"Rh": [2.52, 2.58, 2.58, 2.58, 2.62, 2.63, 2.63, 2.64], "Al": [2.93, 2.94, 2.96, 2.97, 3.02]}, "next_atom_beyond_those_A": 4.09, "Voronoi_volume_A3": 13.7, "from_the_nearest_Al_site_A": 0.03, "Bader_charge_e": 0.42}, "emptiest_Al_site_before_it_was_emptied": {"height_A": 2.48, "neighbours_A": {"Rh": [2.53, 2.53, 2.57, 2.59, 2.62, 2.62, 2.62, 2.62], "Al": [2.93, 2.93, 2.99, 2.99, 3.01, 3.03]}, "next_atom_beyond_those_A": 4.21, "Voronoi_volume_A3": 13.3}, "nearest_atom_to_that_site_now_A": 2.52, "Zn_to_that_A": 2.96, "over_the_lowest_form_eV": {"r²SCAN": 0.62}}, {"form": "I", "Zn": {"height_A": 1.27, "neighbours_A": {"Al": [2.55, 2.92, 2.97, 3.01, 3.01], "Rh": [2.58, 2.6, 2.61, 2.63, 2.65, 2.65, 2.68]}, "next_atom_beyond_those_A": 3.66, "Voronoi_volume_A3": 14.4, "from_the_nearest_Al_site_A": 0.1, "Bader_charge_e": 0.25}, "emptiest_Al_site_before_it_was_emptied": {"height_A": 0.0, "neighbours_A": {"Rh": [2.57, 2.59, 2.65, 2.65, 2.66, 2.66, 2.66, 2.66], "Al": [3.03, 3.03, 3.03, 3.03, 3.03, 3.03]}, "next_atom_beyond_those_A": 4.21, "Voronoi_volume_A3": 14.2}, "nearest_atom_to_that_site_now_A": 2.6, "Zn_to_that_A": 2.95, "over_the_lowest_form_eV": {"r²SCAN": 0.68}}, {"form": "J", "Zn": {"height_A": 2.43, "neighbours_A": {"Rh": [2.55, 2.55, 2.59, 2.61, 2.62, 2.66, 2.66, 2.67], "Al": [2.9, 2.9, 2.98, 2.98, 3.05]}, "next_atom_beyond_those_A": 4.15, "Voronoi_volume_A3": 13.9, "from_the_nearest_Al_site_A": 0.06, "Bader_charge_e": 0.41}, "emptiest_Al_site_before_it_was_emptied": {"height_A": 0.0, "neighbours_A": {"Rh": [2.57, 2.59, 2.65, 2.65, 2.66, 2.66, 2.66, 2.66], "Al": [3.03, 3.03, 3.03, 3.03, 3.03, 3.03]}, "next_atom_beyond_those_A": 4.21, "Voronoi_volume_A3": 14.2}, "nearest_atom_to_that_site_now_A": 2.61, "Zn_to_that_A": 2.98, "over_the_lowest_form_eV": {"r²SCAN": 0.85}}], "main_hops": [{"hop": 1, "between_forms": ["D", "I"], "atoms_that_move_A": [["Zn", 2.91]], "Zn_at_the_top": {"height_A": 0.61, "neighbours_A": {"Rh": [2.36, 2.43, 2.43, 2.67], "Al": [2.4]}, "next_atom_beyond_those_A": 3.08, "Voronoi_volume_A3": 17.6, "Bader_charge_e": 0.21}, "top_over_its_two_ends_eV": {"r²SCAN": [1.47, 1.05]}, "top_over_the_lowest_form_eV": {"r²SCAN": 1.73}}, {"hop": 2, "between_forms": ["D", "G"], "atoms_that_move_A": [["Al", 2.78]], "Al_at_the_top": {"height_A": 1.77, "neighbours_A": {"Rh": [2.31, 2.32, 2.32, 2.36]}, "next_atom_beyond_those_A": 3.19, "Voronoi_volume_A3": 17.2, "Bader_charge_e": 1.98}, "top_over_its_two_ends_eV": {"r²SCAN": [1.77, 1.43]}, "top_over_the_lowest_form_eV": {"r²SCAN": 2.03}}, {"hop": 3, "between_forms": ["one that isn't listed", "one that isn't listed"], "atoms_that_move_A": [["Al", 2.92], ["Al", 2.91]], "Al_at_the_top": {"height_A": 2.5, "neighbours_A": {"Rh": [2.56, 2.57, 2.57, 2.59, 2.6, 2.6, 2.62, 2.67], "Zn": [2.93], "Al": [2.96, 3.0, 3.04, 3.06, 3.28]}, "next_atom_beyond_those_A": 4.16, "Voronoi_volume_A3": 13.7, "Bader_charge_e": 2.05}, "top_over_the_lowest_form_eV": {"r²SCAN": 2.53}}, {"hop": 4, "between_forms": ["F", "H"], "atoms_that_move_A": [["Zn", 2.91]], "Zn_at_the_top": {"height_A": 3.12, "neighbours_A": {"Rh": [2.32, 2.33, 2.33, 2.34]}, "next_atom_beyond_those_A": 3.2, "Voronoi_volume_A3": 17.4, "Bader_charge_e": 0.47}, "top_over_its_two_ends_eV": {"r²SCAN": [1.94, 1.91]}, "top_over_the_lowest_form_eV": {"r²SCAN": 2.53}}, {"hop": 5, "between_forms": ["H", "one that isn't listed"], "atoms_that_move_A": [["Al", 2.92]], "Al_at_the_top": {"height_A": 1.27, "neighbours_A": {"Rh": [2.31, 2.31, 2.32, 2.34]}, "next_atom_beyond_those_A": 3.17, "Voronoi_volume_A3": 17.6, "Bader_charge_e": 1.99}, "top_over_the_lowest_form_eV": {"r²SCAN": 2.54}}, {"hop": 6, "between_forms": ["E", "J"], "atoms_that_move_A": [["Al", 2.93]], "Al_at_the_top": {"height_A": 1.28, "neighbours_A": {"Rh": [2.3, 2.31, 2.31, 2.35]}, "next_atom_beyond_those_A": 3.17, "Voronoi_volume_A3": 17.6, "Bader_charge_e": 2.0}, "top_over_its_two_ends_eV": {"r²SCAN": [2.04, 1.72]}, "top_over_the_lowest_form_eV": {"r²SCAN": 2.57}}], "lowest_route_along_[1-10]": {"hops_in_a_repeat": 6, "repeat_A": {"[1-10]": 4.21, "[11-1]": 0.0}, "highest_hop": 2, "migration_barrier_eV": {"r²SCAN": 2.03, "PBEsol": 2.0, "RPBE": 1.76}}, "lowest_route_along_[11-1]": {"hops_in_a_repeat": 11, "repeat_A": {"[1-10]": 0.0, "[11-1]": 5.16}, "highest_hop": 6, "migration_barrier_eV": {"r²SCAN": 2.57, "PBEsol": 2.58, "RPBE": 2.29}}}], "result": {"in the perfect crystal": {"migration_barrier_eV": {"r²SCAN": 2.24, "PBEsol": 2.18, "RPBE": 1.97}}, "along [1-10]": {"migration_barrier_eV": {"r²SCAN": 2.03, "PBEsol": 2.0, "RPBE": 1.76}}, "along [11-1]": {"migration_barrier_eV": {"r²SCAN": 2.57, "PBEsol": 2.58, "RPBE": 2.29}}, "segregation_energy_eV_negative_if_bound": {"r²SCAN": 0.27, "PBEsol": 0.23, "RPBE": 0.26}, "easiest_top_over_the_lowest_state_in_the_perfect_crystal_eV": {"r²SCAN": 2.3, "PBEsol": 2.23, "RPBE": 2.02}, "easiest_direction_less_the_perfect_crystal_eV": {"r²SCAN": -0.22, "PBEsol": -0.18, "RPBE": -0.21}, "agreement": "The methods agree on the sign. In r²SCAN, PBEsol and RPBE the migration barrier is lower along the boundary. They span 0.04 eV, or 18% of the largest.", "with_the_segregation_energy_counted": {"about": "That difference plus the segregation energy is the change in the activation energy of the flux that this defect carries, while it's dilute and in equilibrium with the perfect crystal. A strongly bound one soon fills its sites, and then gains less. Another defect may carry more.", "easiest_direction_less_the_perfect_crystal_eV": {"r²SCAN": 0.05, "PBEsol": 0.05, "RPBE": 0.05}, "agreement": "In r²SCAN, PBEsol and RPBE the difference is within 0.05 eV of zero."}, "log10_rates": {"about": "The common logarithm of (kT/h) exp(−E/kT), per second, with that migration barrier as E. The prefactor is assumed, and entropies and correlation are left out, so it may be off by a few powers of ten. It's for a defect that is already there.", "at_100_C": {"easiest direction": {"r²SCAN": -14.5, "PBEsol": -14.1, "RPBE": -10.9, "spread": 3.6}, "perfect crystal": {"r²SCAN": -17.4, "PBEsol": -16.6, "RPBE": -13.7, "spread": 3.7}}, "at_400_C": {"easiest direction": {"r²SCAN": -2.1, "PBEsol": -1.8, "RPBE": -0.0, "spread": 2.1}, "perfect crystal": {"r²SCAN": -3.6, "PBEsol": -3.2, "RPBE": -1.6, "spread": 2.0}}}}, "structures": {"of": "Zn in place of Al, with one Al vacancy, at the boundary, relaxed in r²SCAN", "cell_A": [[8.4246, 5.159, 0.0], [-8.4246, 5.159, 0.0], [0.0, 0.0, 29.5467]], "boundary_at_z_A": 14.77, "symbols": "Rh Rh Rh Rh Rh Rh Rh Rh Rh Rh Rh Rh Al Al Al Al Al Al Al Al Al Al Al Al Rh Rh Rh Rh Rh Rh Rh Rh Rh Rh Rh Rh Rh Rh Rh Rh Rh Rh Rh Rh Rh Rh Rh Rh Rh Rh Rh Rh Rh Rh Rh Rh Rh Rh Rh Rh Rh Rh Rh Rh Rh Rh Rh Rh Rh Rh Rh Rh Rh Rh Rh Rh Rh Rh Rh Rh Rh Rh Rh Rh Rh Rh Rh Rh Rh Rh Rh Rh Rh Rh Rh Rh Rh Rh Rh Rh Rh Rh Rh Rh Rh Rh Rh Rh Al Al Al Al Al Al Al Al Al Al Al Al Al Al Al Al Al Al Al Al Al Al Al Al Al Al Al Al Al Al Al Al Al Al Al Al Al Al Al Al Al Al Al Al Al Al Al Al Al Al Al Al Al Al Al Al Al Al Al Al Al Al Al Al Al Al Al Al Al Al Al Al Al Al Al Al Al Al Al Al Al Al Zn", "lowest_form_A": [[-2.11, 7.79, 0.0], [-4.21, 9.49, 1.37], [-4.21, 9.49, 28.17], [2.11, 2.63, 0.0], [0.0, 4.33, 1.37], [0.0, 4.33, 28.17], [2.11, 7.79, 0.0], [0.0, 9.49, 1.37], [0.0, 9.49, 28.17], [6.32, 7.79, 0.0], [4.21, 9.49, 1.37], [4.21, 9.49, 28.17], [-2.11, 5.2, 0.0], [-4.21, 6.93, 1.34], [-4.21, 6.93, 28.21], [2.11, 0.04, 0.0], [0.0, 1.77, 1.34], [0.0, 1.77, 28.21], [2.11, 5.2, 0.0], [0.0, 6.93, 1.34], [0.0, 6.93, 28.21], [6.32, 5.2, 0.0], [4.21, 6.93, 1.34], [4.21, 6.93, 28.21], [-2.11, 6.05, 2.52], [-4.21, 7.75, 3.78], [-2.1, 9.47, 4.96], [-4.21, 6.02, 6.19], [-2.1, 7.74, 7.4], [-4.21, 9.46, 8.61], [-2.1, 6.0, 9.84], [-4.21, 7.71, 11.0], [-2.1, 9.43, 12.26], [-4.21, 5.95, 13.44], [-2.05, 7.68, 14.79], [-4.21, 6.03, 16.13], [-2.1, 9.44, 17.28], [-4.21, 7.73, 18.54], [-2.11, 6.01, 19.73], [-4.21, 9.46, 20.93], [-2.1, 7.74, 22.15], [-4.21, 6.02, 23.36], [-2.1, 9.47, 24.58], [-4.21, 7.75, 25.77], [-2.11, 6.05, 27.03], [2.11, 0.89, 2.52], [0.0, 2.59, 3.78], [2.11, 4.31, 4.96], [0.0, 0.86, 6.19], [2.11, 2.58, 7.4], [0.0, 4.29, 8.61], [2.11, 0.84, 9.84], [0.0, 2.56, 11.01], [2.1, 4.28, 12.26], [0.02, 0.83, 13.41], [2.05, 2.52, 14.79], [-0.01, 0.84, 16.14], [2.1, 4.28, 17.28], [0.01, 2.56, 18.54], [2.12, 0.85, 19.73], [-0.0, 4.29, 20.94], [2.11, 2.58, 22.15], [0.0, 0.86, 23.36], [2.11, 4.31, 24.58], [0.0, 2.59, 25.76], [2.11, 0.9, 27.03], [2.11, 6.05, 2.52], [0.0, 7.75, 3.78], [2.11, 9.47, 4.96], [0.0, 6.02, 6.19], [2.11, 7.74, 7.4], [0.0, 9.45, 8.61], [2.11, 6.01, 9.83], [0.0, 7.72, 11.01], [2.12, 9.42, 12.29], [-0.01, 5.99, 13.41], [2.0, 7.66, 14.75], [0.01, 6.0, 16.14], [2.11, 9.44, 17.28], [-0.0, 7.71, 18.54], [2.1, 6.0, 19.71], [0.01, 9.45, 20.94], [2.11, 7.74, 22.14], [0.0, 6.02, 23.36], [2.11, 9.47, 24.58], [0.0, 7.75, 25.76], [2.11, 6.05, 27.03], [6.32, 6.05, 2.52], [4.21, 7.75, 3.78], [6.32, 9.47, 4.96], [4.21, 6.02, 6.19], [6.32, 7.74, 7.4], [4.21, 9.46, 8.62], [6.32, 6.01, 9.83], [4.22, 7.73, 11.04], [6.3, 9.42, 12.29], [4.22, 6.03, 13.42], [6.42, 7.66, 14.75], [4.22, 6.0, 16.11], [6.32, 9.44, 17.28], [4.22, 7.72, 18.52], [6.33, 6.0, 19.71], [4.21, 9.46, 20.94], [6.32, 7.74, 22.14], [4.21, 6.02, 23.35], [6.32, 9.47, 24.58], [4.21, 7.75, 25.76], [6.32, 6.05, 27.03], [-2.11, 8.62, 2.49], [-4.21, 5.18, 3.73], [-2.11, 6.88, 4.96], [-4.21, 8.6, 6.19], [-2.1, 5.16, 7.4], [-4.21, 6.87, 8.62], [-2.11, 8.59, 9.85], [-4.21, 10.29, 11.08], [-2.12, 6.86, 12.32], [-2.11, 10.27, 14.77], [-4.21, 8.56, 16.08], [-2.11, 6.86, 17.25], [-4.21, 10.31, 18.47], [-2.1, 8.59, 19.7], [-4.21, 6.87, 20.93], [-2.11, 5.16, 22.14], [-4.21, 8.61, 23.36], [-2.1, 6.89, 24.59], [-4.21, 5.18, 25.81], [-2.11, 8.62, 27.06], [2.11, 3.46, 2.49], [0.0, 0.02, 3.73], [2.11, 1.72, 4.96], [0.0, 3.44, 6.19], [2.11, -0.0, 7.4], [0.0, 1.71, 8.61], [2.11, 3.43, 9.85], [-0.01, 5.13, 11.07], [2.13, 1.7, 12.32], [0.01, 3.4, 13.44], [2.12, 5.11, 14.77], [-0.01, 3.41, 16.11], [2.12, 1.7, 17.25], [-0.02, 5.13, 18.48], [2.11, 3.43, 19.7], [0.0, 1.71, 20.93], [2.11, -0.0, 22.14], [-0.0, 3.44, 23.36], [2.11, 1.73, 24.59], [0.0, 0.02, 25.81], [2.11, 3.46, 27.06], [2.11, 8.62, 2.49], [0.0, 5.17, 3.73], [2.11, 6.88, 4.96], [0.0, 8.6, 6.19], [2.11, 5.16, 7.4], [0.0, 6.87, 8.61], [2.11, 8.59, 9.86], [0.01, 10.29, 11.07], [2.12, 6.87, 12.31], [-0.01, 8.56, 13.44], [2.11, 10.25, 14.81], [0.01, 8.57, 16.11], [2.15, 6.9, 17.22], [0.03, 10.29, 18.48], [2.12, 8.59, 19.69], [0.0, 6.87, 20.93], [2.11, 5.16, 22.14], [0.0, 8.6, 23.36], [2.11, 6.88, 24.59], [0.0, 5.18, 25.81], [2.11, 8.62, 27.06], [6.32, 8.62, 2.49], [4.21, 5.18, 3.74], [6.32, 6.88, 4.96], [4.21, 8.6, 6.19], [6.32, 5.16, 7.4], [4.21, 6.88, 8.64], [6.32, 8.59, 9.86], [4.22, 10.29, 11.08], [6.31, 6.86, 12.31], [4.21, 8.55, 13.78], [6.32, 10.25, 14.81], [6.28, 6.9, 17.22], [4.21, 10.27, 18.44], [6.31, 8.59, 19.69], [4.21, 6.88, 20.9], [6.32, 5.16, 22.14], [4.21, 8.6, 23.35], [6.32, 6.88, 24.59], [4.21, 5.18, 25.81], [6.32, 8.62, 27.06], [-4.21, 8.55, 13.5]], "top_of_the_easiest_route_A": [[-2.11, 7.79, 0.0], [-4.21, 9.49, 1.37], [-4.21, 9.49, 28.17], [2.11, 2.63, 0.0], [0.0, 4.33, 1.37], [0.0, 4.33, 28.17], [2.11, 7.79, 0.0], [0.0, 9.49, 1.37], [0.0, 9.49, 28.17], [6.32, 7.79, 0.0], [4.21, 9.49, 1.37], [4.21, 9.49, 28.17], [-2.11, 5.2, 0.0], [-4.21, 6.93, 1.34], [-4.21, 6.93, 28.21], [2.11, 0.04, 0.0], [0.0, 1.77, 1.34], [0.0, 1.77, 28.21], [2.11, 5.2, 0.0], [0.0, 6.93, 1.34], [0.0, 6.93, 28.21], [6.32, 5.2, 0.0], [4.21, 6.93, 1.34], [4.21, 6.93, 28.21], [-2.11, 6.06, 2.51], [-4.21, 7.75, 3.77], [-2.11, 9.47, 4.95], [-4.21, 6.02, 6.17], [-2.11, 7.75, 7.38], [-4.21, 9.46, 8.58], [-2.11, 6.0, 9.81], [-4.26, 7.73, 10.93], [-2.04, 9.57, 12.16], [-4.32, 5.79, 13.49], [-1.93, 7.63, 14.98], [-4.19, 6.01, 16.18], [-2.1, 9.42, 17.31], [-4.2, 7.73, 18.54], [-2.09, 6.0, 19.74], [-4.2, 9.46, 20.95], [-2.1, 7.74, 22.16], [-4.2, 6.02, 23.37], [-2.1, 9.47, 24.59], [-4.21, 7.75, 25.77], [-2.1, 6.05, 27.04], [2.11, 0.9, 2.51], [-0.0, 2.6, 3.77], [2.1, 4.31, 4.95], [-0.0, 0.86, 6.17], [2.11, 2.58, 7.38], [0.0, 4.3, 8.6], [2.11, 0.84, 9.81], [0.0, 2.57, 10.99], [2.1, 4.28, 12.25], [0.03, 0.86, 13.39], [2.04, 2.51, 14.81], [0.02, 0.84, 16.16], [2.15, 4.25, 17.27], [0.01, 2.56, 18.55], [2.12, 0.85, 19.73], [0.02, 4.3, 20.95], [2.12, 2.58, 22.16], [0.01, 0.86, 23.37], [2.11, 4.31, 24.59], [0.0, 2.59, 25.77], [2.11, 0.9, 27.04], [2.1, 6.05, 2.51], [-0.0, 7.75, 3.77], [2.1, 9.47, 4.95], [-0.0, 6.02, 6.18], [2.1, 7.74, 7.38], [-0.01, 9.46, 8.58], [2.11, 6.0, 9.8], [0.01, 7.72, 10.99], [2.09, 9.4, 12.25], [-0.01, 6.01, 13.43], [2.1, 7.69, 14.79], [0.04, 5.98, 16.18], [2.13, 9.43, 17.3], [0.03, 7.72, 18.56], [2.13, 6.0, 19.73], [0.01, 9.46, 20.95], [2.12, 7.74, 22.16], [0.01, 6.02, 23.37], [2.11, 9.47, 24.59], [0.0, 7.75, 25.77], [2.11, 6.05, 27.04], [6.32, 6.06, 2.51], [4.21, 7.75, 3.77], [6.32, 9.48, 4.96], [4.21, 6.02, 6.16], [6.32, 7.75, 7.38], [4.2, 9.45, 8.6], [6.32, 6.03, 9.78], [4.2, 7.71, 10.98], [6.31, 9.43, 12.27], [4.2, 5.99, 13.4], [6.35, 7.7, 14.78], [4.21, 5.98, 16.12], [6.34, 9.42, 17.3], [4.23, 7.72, 18.55], [6.33, 6.01, 19.73], [4.23, 9.46, 20.95], [6.33, 7.74, 22.16], [4.22, 6.02, 23.37], [6.32, 9.47, 24.59], [4.22, 7.75, 25.77], [6.32, 6.05, 27.04], [-2.11, 8.62, 2.48], [-4.21, 5.18, 3.73], [-2.11, 6.89, 4.95], [-4.21, 8.61, 6.18], [-2.11, 5.17, 7.42], [-4.2, 6.86, 8.59], [-2.1, 8.57, 9.85], [-4.22, 10.28, 11.07], [-3.14, 7.71, 13.0], [-4.18, 8.57, 15.89], [-2.09, 6.84, 17.32], [-4.2, 10.29, 18.48], [-2.1, 8.59, 19.71], [-4.2, 6.88, 20.93], [-2.1, 5.16, 22.16], [-4.2, 8.6, 23.37], [-2.1, 6.88, 24.6], [-4.21, 5.18, 25.82], [-2.1, 8.62, 27.06], [2.11, 3.46, 2.48], [0.0, 0.02, 3.73], [2.1, 1.73, 4.95], [-0.0, 3.45, 6.18], [2.1, -0.0, 7.39], [-0.0, 1.72, 8.6], [2.08, 3.44, 9.83], [-0.02, 5.17, 11.08], [2.15, 1.73, 12.33], [0.01, 3.42, 13.43], [2.08, 5.1, 14.73], [0.01, 3.4, 16.11], [2.12, 1.7, 17.25], [0.03, 5.13, 18.5], [2.12, 3.43, 19.71], [0.01, 1.71, 20.95], [2.12, 0.0, 22.16], [0.01, 3.44, 23.37], [2.11, 1.73, 24.6], [0.0, 0.02, 25.82], [2.11, 3.46, 27.07], [2.11, 8.62, 2.48], [-0.0, 5.18, 3.73], [2.1, 6.89, 4.95], [-0.0, 8.61, 6.17], [2.1, 5.16, 7.39], [-0.01, 6.87, 8.61], [2.08, 8.58, 9.84], [0.04, 10.31, 11.02], [2.09, 6.85, 12.3], [-0.04, 8.54, 13.41], [2.05, 10.26, 14.79], [0.06, 8.58, 16.14], [2.14, 6.85, 17.25], [0.0, 10.3, 18.5], [2.12, 8.59, 19.72], [0.02, 6.87, 20.95], [2.12, 5.16, 22.16], [0.01, 8.6, 23.37], [2.11, 6.88, 24.6], [0.0, 5.18, 25.82], [2.11, 8.62, 27.06], [6.32, 8.62, 2.48], [4.21, 5.18, 3.73], [6.32, 6.89, 4.95], [4.21, 8.61, 6.18], [6.32, 5.16, 7.39], [4.21, 6.87, 8.59], [6.32, 8.6, 9.84], [4.24, 10.31, 11.06], [6.32, 6.92, 12.3], [4.22, 8.45, 13.41], [6.34, 10.27, 14.75], [4.23, 8.57, 16.09], [6.32, 6.84, 17.24], [4.23, 10.3, 18.51], [6.33, 8.59, 19.72], [4.23, 6.87, 20.94], [6.33, 5.16, 22.16], [4.22, 8.6, 23.37], [6.32, 6.88, 24.6], [4.22, 5.18, 25.82], [6.32, 8.62, 27.07], [-2.09, 10.24, 14.75]]}, "run_times": ["search for forms and paths on the learned potential PET-MAD (191 atoms): 1,261 s on 16 vCPUs (AMD EPYC 9755).", "r²SCAN relaxations of forms, paths and saddles in the DFT code, 11 runs (191 atoms): 9 to 85 s each on one H100.", "force constants on the learned potential PET-MAD, from which DFT's optimiser starts, 9 runs (191 atoms): 53 to 326 s each on 8 vCPUs (AMD EPYC 9755).", "search for forms and paths on the learned potential PET-MAD, 10 runs (127 to 191 atoms): 1 to 245 s each on 8 vCPUs (AMD EPYC 9755).", "r²SCAN single point, with a search for lower electronic states, in the DFT code, 26 runs (127 to 432 atoms): 30 to 131 s each on one H100.", "PBEsol stresses of the perfect crystal, for its lattice, in the DFT code (2 atoms): 10 s on 16 vCPUs (AMD EPYC).", "PBEsol single point, with a search for lower electronic states, in the DFT code, 7 runs (127 to 191 atoms): 18 to 22 s each on one H100.", "RPBE stresses of the perfect crystal, for its lattice, in the DFT code (2 atoms): 8 s on 16 vCPUs (AMD EPYC).", "RPBE single point, with a search for lower electronic states, in the DFT code, 7 runs (127 to 191 atoms): 18 to 24 s each on one H100.", "r²SCAN single point, with a search for lower electronic states, in the DFT code, 2 runs (128 to 192 atoms): 207 to 923 s each on 16 vCPUs (AMD EPYC).", "PBEsol single point, with a search for lower electronic states, in the DFT code, 2 runs (128 to 192 atoms): 87 to 437 s each on 16 vCPUs (AMD EPYC).", "RPBE single point, with a search for lower electronic states, in the DFT code, 2 runs (128 to 192 atoms): 80 to 378 s each on 16 vCPUs (AMD EPYC).", "r²SCAN relaxations of forms, paths and saddles in the DFT code, 6 runs (127 atoms): 265 to 665 s each on 8 vCPUs (AMD EPYC 9755).", "r²SCAN relaxation (127 atoms): 168 s on 8 vCPUs (AMD EPYC 9755).", "r²SCAN relaxation (431 atoms): 17 s on one H100."]}